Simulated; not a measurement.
{"formula": "K2Mg(NH2)4", "space_group": "P2_1/c", "property": "spin–orbit splittings at the band edges", "method": {"name": "r²SCAN with spin–orbit coupling", "program": "dft", "known_error": "In our tests on 11 semiconductors with no atom heavier than tellurium, r²SCAN's split-off energies were typically 5% under the measured ones (in Carrier and Wei, arXiv:cond-mat/0403409), while its gaps are usually too narrow, and its spin splittings have had only one test against measurement (Sakano et al., arXiv:1205.3005)."}, "notes": ["The bands, and so the gap, were made self-consistent with spin–orbit coupling, with no atom moved.", "The crystal has an inversion, which with time reversal keeps every level twofold, so no band's spins are split.", "The remaining notes are on the crystal's structure and ground state.", "The gap in r²SCAN is typically 20 to 30% too narrow, by our tests."], "structure": {"cell": {"a": 7.34, "b": 6.941, "c": 13.411, "beta": 104.22}, "sites": [["K", "4e", 0.0867, 0.1328, 0.3935], ["K", "4e", 0.4116, 0.6531, 0.1035], ["Mg", "4e", 0.2052, 0.2048, 0.1528], ["N", "4e", 0.0666, 0.7264, 0.4418], ["N", "4e", 0.2704, 0.5385, 0.7422], ["N", "4e", 0.2323, 0.0553, 0.7464], ["N", "4e", 0.3865, 0.2437, 0.0555], ["H", "4e", 0.1029, 0.6082, 0.4877], ["H", "4e", 0.192, 0.657, 0.7476], ["H", "4e", 0.1637, 0.7248, 0.3988], ["H", "4e", 0.134, 0.0196, 0.7853], ["H", "4e", 0.402, 0.5945, 0.7541], ["H", "4e", 0.3841, 0.119, 0.0145], ["H", "4e", 0.3527, 0.005, 0.7943], ["H", "4e", 0.4774, 0.75, 0.4022]], "relaxed_in": "r²SCAN", "starting_structure": "a calculated one from the Materials Project"}, "values": {"r²SCAN_gap_without_the_coupling_eV": 3.07, "r²SCAN_gap_with_the_coupling_eV": 3.07, "valence_top_at": "Γ", "conduction_bottom_at": "Γ", "valence_spin_splitting_meV": 0, "valence_spin_splitting_coefficient_α_eV_Å": 0, "conduction_spin_splitting_meV": 0, "conduction_spin_splitting_coefficient_α_eV_Å": 0}, "ground_state": {"method": "r²SCAN", "program": "dft", "energy_above_hull_meV_per_atom": 0, "magnetic_order": "none"}, "notes_on_the_results": {"notes": ["Without the coupling, neither edge is a threefold level that lies clear of the other bands, so no split-off energy is given."]}, "run_times": {"this_property": ["r²SCAN+SOC single point with band energies (60 atoms, 18 k-points, with a search for the band edges over many further k-points): 35 s on 16 vCPUs (AMD EPYC)."]}}